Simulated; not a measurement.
{"property": "XPS core-level shifts at a defect", "host": "wurtzite GaN", "formula": "GaN", "space_group": "P6_3mc", "defect": "Mg on a site of Ga next to an interstitial F", "symbol": "Mg_Ga–F_i(-2)", "charge": -2, "series": ["Core-level shifts of Mg in wurtzite GaN", "Core-level shifts of F in wurtzite GaN", "Core-level shifts of the host's atoms around a guest on a site of Ga next to an interstitial F in wurtzite GaN"], "method": "Every value is calculated by DFT, and not measured, in the plane-wave PAW program VASP 6.6.1. The cell has 156 sites, on a lattice from r²SCAN in our DFT code, with one mean-value k-point, a cutoff of 410 eV, a finer grid for the density than usual and the PAW files F, Ga_d_GW, Mg_GW and N. The start is the lowest state of this charge in an earlier search of many sites, shapes and spins, in r²SCAN and HSE06. Its relaxation is in the meta-GGA r²SCAN, as a closed shell. That state's bonds, charges and core levels are used to choose at most three atoms, within 5.5 Å of the defect. On that structure, r²SCAN, the screened hybrid HSE06 and the GGA PBEsol give each one's binding energy as the difference of two total energies (ΔSCF), without and with a whole core hole. Its electron leaves the cell, the valence electrons relax, and the atoms and the other core electrons are held. The hole has no spin, and there is no spin–orbit coupling. Such an energy holds a constant of the PAW file, so only its shift is given, from a reference in the same supercell. Our own code aligns each cell with the perfect one by its far atoms' core levels, and takes out the potential of a charged defect's images, as Kumagai and Oba's point charges (Phys. Rev. B 89, 195205) in the crystal's calculated static permittivity. Bader charges are from critic2, with the smooth valence density summed in the whole density's basins, so they can differ from all-electron ones. The warm-ups start from neutral atoms' density, which in a charged cell draws a harmless warning from VASP's mixer (BRMIX).", "definitions": "A positive shift is to a higher binding energy. It's that between two peaks of one sample, with one Fermi level, in the limit of few defects. A defect that moves the Fermi level also moves all the peaks together, which isn't counted. A charged defect's own potential is counted, with no screening by free carriers or by a nearby defect of the other sign. The initial-state part is from the Kohn–Sham core level in the ground state, and the screening part is the rest, which is negative where the electrons screen the hole better than at the reference. The final state is the one that an SCF with a closed shell reached, and there are no satellites, widths or intensities. Few atoms lie beside a dilute defect, so a shift doesn't show that its peak could be seen. A small v is a vacancy.", "lab_check": "This method missed its lab check, whose mark was a mean miss of 25%. On 36 shifts of a host's atom with one or two known bonds changed, r²SCAN's mean miss was 0.63 eV, or 56% of the measured shifts' mean size (59% in HSE06 and 52% in PBEsol). Of the 34 that were measured at 0.3 eV or more, it gave 33 the right sign and 1 almost no shift, but it gave the smaller shift of Si–H in silicon the wrong sign. All are lines of O, C, Si, Ge or As, so no metal's line was checked, and none was measured at a lone defect in a bulk crystal. They are of the same bond at a surface, at an interface or in a film, where its strain, screening and charge differ. Our shift was too large in 13 of the 14 where our defect was charged (mostly O–H), and too small in 15 of the 22 where it was neutral. On 6 shifts between two forms of a guest, mostly in heavily doped or implanted samples, r²SCAN's mean miss was 2.55 eV (89%), with every sign right. Most of that miss is from two shifts in SiO₂ between forms of opposite charge, which it made about 2.5 times too large.", "known_error": "In our tests in r²SCAN, a cell about twice as large moved 35 shifts at 16 charged defects by a mean 0.02 eV (1.5% of their mean size) and at most 0.08, and 12 shifts at 6 neutral ones by a mean 0.04 eV (6%) and at most 0.15, at a deep defect in silicon. A cutoff of 600 eV with harder PAW files for the light elements moved 20 shifts by a mean 0.01 eV (0.7%). Like atoms' core levels in the perfect cells differ by up to 0.04 eV, and mostly by under 0.01, so a shift of under 0.1 eV means little. Searching 61 defects again, with three times the random moves, found a lower state at 7 of their 183 stable charges (4%).", "notes": ["In our test on one pair of gas molecules, the frozen core of this PAW file for Mg made the Mg 2p shift 13% larger than all-electron ΔSCF's in PySCF."], "lines": [{"line": "Mg 2p", "atom": "Mg1", "which": "the defect's own Mg", "neighbours_in_r²SCAN": "1 F at 1.88 Å and 4 N at 2.05 to 2.14 Å", "Bader_charge_in_r²SCAN_e": 1.64, "against": "the line of Mg_Ga(-1) in the same crystal", "shift_eV": {"r²SCAN": -0.29, "HSE06": -0.3, "PBEsol": -0.32}, "agreement_between_methods": "The three methods agree on the sign. They span 0.03 eV, or 10% of their mean size.", "parts_in_r²SCAN_eV": {"initial_state": -0.36, "screening": 0.07}, "alignment_and_images_included_in_r²SCAN_eV": -0.29, "reference_sites_in_r²SCAN": [{"neighbours": "4 N at 2.03 to 2.04 Å", "Bader_charge_e": 1.62}]}, {"line": "F 1s", "atom": "F2", "which": "the defect's own F", "neighbours_in_r²SCAN": "1 Mg at 1.88 Å, 2 Ga at 1.99 Å and 6 N at 2.34 to 2.45 Å", "Bader_charge_in_r²SCAN_e": -0.86, "against": "the line of F_N(+2) in the same crystal", "shift_eV": {"r²SCAN": -4.04, "HSE06": -4.19, "PBEsol": -3.81}, "agreement_between_methods": "The three methods agree on the sign. They span 0.38 eV, or 9% of their mean size.", "parts_in_r²SCAN_eV": {"initial_state": -4.83, "screening": 0.79}, "alignment_and_images_included_in_r²SCAN_eV": -1.3, "reference_sites_in_r²SCAN": [{"neighbours": "4 Ga at 2.19 to 2.28 Å", "Bader_charge_e": -0.83}]}, {"line": "N 1s", "atom": "N7", "which": "the N whose bonds the defect changes most, or one of several such, which is on or near a site of its own, 2.1 Å from the nearest part of the defect", "neighbours_in_r²SCAN": "3 Ga at 1.87 to 1.94 Å and 1 Mg at 2.11 Å", "Bader_charge_in_r²SCAN_e": -1.71, "against": "the line of N in the perfect crystal", "shift_eV": {"r²SCAN": -1.8, "HSE06": -1.84, "PBEsol": -1.76}, "agreement_between_methods": "The three methods agree on the sign. They span 0.08 eV, or 4% of their mean size.", "parts_in_r²SCAN_eV": {"initial_state": -1.96, "screening": 0.16}, "alignment_and_images_included_in_r²SCAN_eV": -0.63, "reference_sites_in_r²SCAN": [{"neighbours": "4 Ga at 1.95 Å", "Bader_charge_e": -1.61}]}], "structure_in_r²SCAN": {"shape": "One Mg lies on a 4-fold site of Ga, with 1 F at 1.88 Å and 4 N at 2.05 to 2.14 Å. One F lies between the sites, with 1 Mg at 1.88 Å, 4 Ga at 1.99 to 2.57 Å and 6 N at 2.34 to 2.45 Å. Those two atoms are 1.88 Å apart.", "largest_force_eV_per_Å": 0.03, "triplet_above_the_closed_shell_at_this_structure_and_k_point_eV": 3.05, "nearest_and_most_shifted_atoms": {"columns": "atom, x, y and z (Å from the defect's middle), Bader charge (e), and initial-state shift (eV; F 1s, Ga 2p, Mg 2p and N 1s) from its own site in the perfect crystal, or for one of the defect's own atoms from its reference", "rows": ["Mg1 -0.748 -0.431 -0.370 +1.64 -0.36", "F2 0.749 0.431 0.370 -0.86 -4.83", "Ga3 0.790 2.274 -0.370 +1.69 -1.12", "Ga4 2.364 -0.458 -0.370 +1.69 -1.11", "N5 -2.434 -1.400 -1.030 -1.72 -1.41", "N6 0.909 -1.507 -1.115 -1.71 -1.96", "N7 -0.848 1.543 -1.114 -1.71 -1.96", "N8 -0.878 -0.503 1.765 -1.67 -1.82", "N9 2.479 -0.504 1.648 -1.59 -1.06", "N10 0.804 2.400 1.648 -1.59 -1.06", "N11 2.465 1.420 -1.071 -1.62 -1.13", "Ga12 0.787 -1.349 2.217 +1.61 -0.84", "Ga13 -0.776 1.362 2.217 +1.61 -0.84", "Ga14 2.375 1.372 2.205 +1.61 -0.65", "Ga15 -2.370 -1.365 -2.943 +1.60 -0.73", "Ga16 -0.794 1.412 -2.982 +1.61 -0.93"]}, "references": {"F_N(+2)": "One F lies on a 4-fold site of N, with 4 Ga at 2.19 to 2.28 Å.", "Mg_Ga(-1)": "One Mg lies on a 4-fold site of Ga, with 4 N at 2.03 to 2.04 Å."}, "primitive_cell_Å": ["3.1839 0.0000 0.0000", "-1.5920 2.7574 0.0000", "0.0000 0.0000 5.1846"], "supercell_matrix": [[3, -1, 1], [-2, -3, 2], [1, -2, -2]], "nearest_image_Å": 12.6}, "run_times": ["r²SCAN relaxation in VASP, with core levels and a triplet's single point, 3 runs (156 to 157 atoms): 1,129 to 1,454 s each on 16 vCPUs (AMD EPYC).", "r²SCAN relaxation of the perfect cell in VASP, with core levels (156 atoms): 701 s on 16 vCPUs (AMD EPYC).", "r²SCAN single point in VASP, and its Bader charges in critic2, 4 runs (156 to 157 atoms): 605 to 791 s each on 16 vCPUs (AMD EPYC).", "r²SCAN single points without a core hole and with each, in VASP, from a semilocal warm-up, 4 runs (156 to 157 atoms): 970 to 2,495 s each on 16 vCPUs (AMD EPYC).", "HSE06 single point without a core hole, in VASP, from a semilocal warm-up, 4 runs (156 to 157 atoms): 2,170 to 3,532 s each on 16 vCPUs (AMD EPYC).", "HSE06 single point with a core hole, in VASP, from a semilocal warm-up, 6 runs (156 to 157 atoms): 1,786 to 3,754 s each on 16 vCPUs (AMD EPYC, Intel Xeon).", "PBEsol single points without a core hole and with each, in VASP, from a semilocal warm-up, 4 runs (156 to 157 atoms): 486 to 1,201 s each on 16 vCPUs (AMD EPYC).", "PBEsol single point without a core hole, in VASP, from a semilocal warm-up (156 atoms): 181 s on 16 vCPUs (Intel Xeon)."]}